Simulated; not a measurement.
{"formula": "La2GaSb", "space_group": "Cmcm", "property": "orbital make-up of the electronic states", "method": {"name": "r²SCAN+rVV10, with Löwdin's projections of the states", "program": "our DFT code", "known_error": "In our tests on 61 crystals, our DFT code and VASP agreed within 0.05 eV on a centre and 1 point on a share nine times in ten, but another choice of orbitals often changes a share by 10 to 60% of itself, and typically moves a centre by 0.1 eV, or by 0.3 for an early metal's d and 0.7 for a metal's p."}, "notes": ["Our DFT code projects the states on free atoms' orbitals, made orthogonal by Löwdin's method, and our own script averages over energy, so counts and shares are approximate.", "A shell's centre is the mean energy of the middle 80% of its filled states, over all its element's atoms, and its marks are the means around their 10% and 90% points. Its count includes its share of the bonds, so a formally empty shell has one too.", "Energies are from the Fermi level, and states are counted down to −12 eV, or −17 for La 5d, Ga 4s, Ga 4p, Sb 5s and Sb 5p. A shell may have gaps between its marks, so its centre is a mean and needn't be a level. Weight in a distant band can pull a mark far out, and the centre too.", "Densities of states are of both spins, and are converged to about 5%, except beside narrow peaks and in dips. Those at the Fermi level are averaged over about 0.1 eV, so beside a steep edge they take in its tail.", "The rest of the states lies in shells that aren't named, such as most elements' outer s, or in no orbital, as between the atoms. Most metals' empty p shells aren't projected on, so their neighbours' counts and shares take in part of that weight.", "The d shell of La is wide enough to take in part of the neighbours' states, so its weight in the filled states and at the Fermi level can be too high.", "The f shell of La is empty in the free atom, so its count is mixed in from other states, and its weight in the filled states and at the Fermi level depends much on the projection.", "These states are calculated without spin–orbit coupling, which would split Sb 5p."], "structure": {"cell": {"a": 4.651, "b": 24.846, "c": 4.445}, "sites": [["La", "4c", 0, 0.0593, 0.25], ["La", "4c", 0, 0.3179, 0.25], ["Ga", "4c", 0, 0.4668, 0.25], ["Sb", "4c", 0, 0.1877, 0.25]], "relaxed_in": "r²SCAN+rVV10", "starting_structure": "a calculated one from the Alexandria database"}, "values": {"filled_shells": {"La 5d": {"electrons_per_atom": 2.0, "centre_eV": null, "lower_mark_eV": null, "upper_mark_eV": -0.3}, "La 4f": {"electrons_per_atom": 0.1, "centre_eV": -1.29, "lower_mark_eV": -3.9, "upper_mark_eV": -0.2}, "Ga 4s": {"electrons_per_atom": 1.2, "centre_eV": -5.58, "lower_mark_eV": -7.1, "upper_mark_eV": -3.2}, "Ga 4p": {"electrons_per_atom": 2.2, "centre_eV": -1.21, "lower_mark_eV": null, "upper_mark_eV": -0.3}, "Sb 5s": {"electrons_per_atom": 1.5, "centre_eV": -8.88, "lower_mark_eV": -9.2, "upper_mark_eV": -8.5}, "Sb 5p": {"electrons_per_atom": 3.7, "centre_eV": -2.1, "lower_mark_eV": -3.0, "upper_mark_eV": -1.2}}, "states_at_the_fermi_level_per_eV_per_atom": 0.46, "mean_states_per_eV_per_atom_in_ranges_from_the_fermi_level": {"−1.5 to 0 eV": 0.75, "−0.3 to 0 eV": 0.62, "0 to 0.3 eV": 0.45, "0 to 1.5 eV": 0.68}, "shares_at_the_fermi_level_percent": {"La 5d": 61, "Ga 4p": 24, "La 4f": 5, "Sb 5p": 5, "the rest": 5}, "states_at_the_fermi_level_per_eV_per_atom_of_its_element": {"La 5d": 0.56, "La 4f": 0.048, "Ga 4s": 0.005, "Ga 4p": 0.44, "Sb 5s": 0.002, "Sb 5p": 0.085}}, "ground_state": {"method": "r²SCAN+rVV10", "program": "our DFT code", "energy_above_hull_meV_per_atom": 54, "magnetic_order": "none"}, "notes_on_the_results": {"notes": ["Part of La 5d lies far down, among the s bands, which pull its lower mark down to −6.4 eV, and can pull its centre too, which comes out at −1.89 eV, so neither is given as a value.", "Part of Ga 4p lies far down, among the s bands, which pull its lower mark down to −4.6 eV, so that isn't given as a value.", "Within 1.5 eV of the Fermi level the density of states, per eV and atom and averaged over about 0.1 eV, is highest (1.06) at the upper end of that range. Within 1.5 eV of the Fermi level it is lowest (0.40) at +0.70 eV."]}, "run_times": {"this_property": ["Our DFT code, r²SCAN+rVV10 single point with density of states (8 atoms, 8×8×8 k-mesh, 15×15×15 k-mesh for the density of states): 61 s on 16 vCPUs (AMD EPYC)."]}}